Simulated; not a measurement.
{"formula": "ZrSiO4", "space_group": "I4_1/amd", "property": "the elastic constants, and the bulk, shear and Young's moduli, in a hybrid", "method": {"name": "small strains in a hybrid, starting from the crystal as relaxed in HSEsol", "program": "dft", "run_in": "HSEsol", "as_run": ["The DFT code strained the relaxed crystal in HSEsol. Its stresses are corrected for a coarse k-mesh by runs of r²SCAN."], "in_general": "The crystal is strained slightly along each independent direction, in the hybrid that relaxed it and its own magnetic order. Each cell's atoms are relaxed on a coarse k-mesh, and r²SCAN's change of stress on a fine one corrects for that, except in a magnetic or correlated insulator, or where a strain nearly closes r²SCAN's gap. The moduli are Hill's means at 0 K. The DFT code relaxes the crystal and each strained cell's atoms, and gives the stresses. Our own scripts combine them and fit the constants."}, "notes": ["The DFT code strained the relaxed crystal in HSEsol. Its stresses are corrected for a coarse k-mesh by runs of r²SCAN."], "values": {"bulk_modulus_in_GPa": 240, "shear_modulus_in_GPa": 111, "Young's_modulus_in_GPa": 288}, "structure": {"origin_choice": 2, "cell": {"a": 6.573, "c": 5.939}, "sites": [["Zr", "4a", 0, 0.75, 0.125], ["Si", "4b", 0, 0.25, 0.375], ["O", "16h", 0, 0.0658, 0.1947]], "relaxed_in": "HSEsol", "starting_structure": "a measured one from the Crystallography Open Database"}, "notes_on_the_results": {"notes": ["Elastic constants in GPa (atoms relaxed under strains of about 1%, x along a and y in the plane of a and b): C₁₁ = 442, C₁₂ = 72.6, C₁₃ = 161, C₃₃ = 510, C₄₄ = 114, C₆₆ = 49.3.", "A polycrystal, by Hill's mean: bulk modulus 240 GPa, shear modulus 111 GPa, Young's modulus 288 GPa, Poisson's ratio 0.30.", "Held at the hybrid's lattice and not its own, and with its atoms relaxed, r²SCAN gives a bulk modulus of 252 GPa and a shear modulus of 111 GPa."]}, "run_times": {"this_calculation": ["r²SCAN relaxation in a fixed cell for the elastic constants (12 atoms, 192 k-points, 5 steps): 31 s on 4 vCPUs (Intel Xeon).", "r²SCAN relaxation in a fixed cell for the elastic constants, 4 runs (12 atoms, 192 k-points): from 7 s (5 steps) to 22 s (6 steps) on 16 vCPUs, summing to 57 s.", "HSEsol relaxation in a fixed cell for the elastic constants, 4 runs (12 atoms, 3×3×3 k-mesh): from 17 s to 33 s (both of those: 3 steps) on 16 vCPUs (AMD EPYC), summing to 1.8 min.", "r²SCAN single point for the elastic constants, 8 runs (12 atoms): from 2 s (3×3×3 k-mesh) to 9 s (192 k-points) on 4 vCPUs, summing to 36 s.", "Together these used 49 vCPU-minutes."]}}